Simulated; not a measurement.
{"formula": "Eu3Pt7B2", "space_group": "R-3m", "property": "orbital make-up of the electronic states", "method": {"name": "r²SCAN, with Löwdin's projections of the states", "program": "our DFT code", "known_error": "In our tests on 61 crystals, our DFT code and VASP agreed within 0.05 eV on a centre and 1 point on a share nine times in ten, but another choice of orbitals often changes a share by 10 to 60% of itself, and typically moves a centre by 0.1 eV, or by 0.3 for an early metal's d and 0.7 for a metal's p."}, "notes": ["Our DFT code projects the states on free atoms' orbitals, made orthogonal by Löwdin's method, and our own script averages over energy, so counts and shares are approximate.", "A shell's centre is the mean energy of the middle 80% of its filled states, over all its element's atoms, and its marks are the means around their 10% and 90% points. Its count includes its share of the bonds, so a formally empty shell has one too.", "Energies are from the Fermi level, and states are counted down to −12 eV, or −17 for Eu 5d and B 2p. A shell may have gaps between its marks, so its centre is a mean and needn't be a level. Weight in a distant band can pull a mark far out, and the centre too.", "Densities of states are of both spins, and are converged to about 5%, except beside narrow peaks and in dips. Those at the Fermi level are averaged over about 0.1 eV, so beside a steep edge they take in its tail.", "The rest of the states lies in shells that aren't named, such as most elements' outer s, or in no orbital, as between the atoms. Most metals' empty p shells aren't projected on, so their neighbours' counts and shares take in part of that weight.", "The d shell of Eu is wide enough to take in part of the neighbours' states, so its weight in the filled states and at the Fermi level can be too high.", "These states are calculated without spin–orbit coupling, which would split Eu 4f and Pt 5d.", "The remaining notes are on the crystal's structure and ground state.", "r²SCAN puts Eu's filled 4f levels too high, which narrows the gap of a compound of divalent Eu or closes it, and its volume can be 5% too small.", "r²SCAN can choose the wrong magnetic order in a metal."], "caution": "Some of these results are doubtful; see the notes after them.", "values": {"filled_shells": {"Eu 5d": {"electrons_per_atom": 1.7, "centre_eV": -3.34, "lower_mark_eV": -6.9, "upper_mark_eV": -0.7}, "Eu 4f": {"electrons_per_atom": 6.8, "centre_eV": -0.24, "lower_mark_eV": -0.5, "upper_mark_eV": -0.1}, "Pt 5d": {"electrons_per_atom": 8.9, "centre_eV": -3.74, "lower_mark_eV": -6.2, "upper_mark_eV": -1.7}, "B 2p": {"electrons_per_atom": 2.5, "centre_eV": -5.36, "lower_mark_eV": -7.7, "upper_mark_eV": -1.2}}, "states_at_the_fermi_level_per_eV_per_atom": 0.56, "mean_states_per_eV_per_atom_in_ranges_from_the_fermi_level": {"−1.5 to 0 eV": 1.53, "−0.3 to 0 eV": 4.26, "0 to 0.3 eV": 0.28, "0 to 1.5 eV": 0.4}, "shares_at_the_fermi_level_percent": {"Eu 4f": 79, "Pt 5d": 9, "Eu 5d": 4, "B 2p": 3, "the rest": 4}, "states_at_the_fermi_level_per_eV_per_atom_of_its_element": {"Eu 5d": 0.1, "Eu 4f": 1.76, "Pt 5d": 0.089, "B 2p": 0.096}}, "structure": {"cell": {"a": 5.549, "c": 22.975}, "sites": [["Eu", "3a", 0, 0, 0], ["Eu", "6c", 0, 0, 0.1439], ["Pt", "3b", 0, 0, 0.5], ["Pt", "18h", 0.1655, 0.8345, 0.3988], ["B", "6c", 0, 0, 0.3311]], "relaxed_in": "r²SCAN", "starting_structure": "a measured one from the Crystallography Open Database"}, "ground_state": {"method": "r²SCAN", "program": "our DFT code", "energy_above_hull_meV_per_atom": 0, "magnetic_order": "ferromagnetic"}, "notes_on_the_results": {"notes": ["Averaged over about 0.1 eV, the curve that gives the ranges' means has 1.013 at its own Fermi level, so the figures at the Fermi level depend much on how the states are smeared and sampled.", "Within 1.5 eV of the Fermi level the density of states, per eV and atom and averaged over about 0.1 eV, is highest (5.40) at −0.20 eV. It stays above half of that from −0.38 to −0.08 eV. Within 1.5 eV of the Fermi level it is lowest (0.28) at +0.15 eV.", "The remaining notes are on the crystal's structure and ground state.", "Spin–orbit coupling takes the ground state's density of states at the Fermi level from 0.56 to 1.15 per eV per atom. So large a change may come from a sharp peak, and is then unreliable."]}, "run_times": {"this_property": ["Our DFT code, r²SCAN single point with density of states (12 atoms, 8×8×8 k-mesh, 14×14×14 k-mesh for the density of states, spin-polarised): 1.9 min on 16 vCPUs (AMD EPYC)."]}}